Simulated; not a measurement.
{"property": "capture of carriers at a defect's level", "host": "crystalline InGaZnO₄, with Ga and Zn ordered in rows", "formula": "InGaZnO4", "space_group": "P2/m", "defect": "Pt on a site of Ga", "symbol": "Pt_Ga", "level": "(+2/+1)", "series": ["Capture at the levels of Pt_Ga in crystalline InGaZnO₄, with Ga and Zn ordered in rows", "Capture at the (+2/+1) level of Pt_Ga in crystalline InGaZnO₄, with Ga and Zn ordered in rows, alone and with a neighbouring defect", "Capture at the (+2/+1) level of defects on a site of Ga in crystalline InGaZnO₄, with Ga and Zn ordered in rows", "Capture at the (+2/+1) level of Pt on a cation's site, in several hosts"], "method": "Every value is calculated by DFT, and not measured, in our plane-wave PAW DFT code. Each is under its method's name: the screened hybrid HSE06; DD-r²SCAN, which is r²SCAN with a share of 1/ε∞ = 0.247 of unscreened exact exchange; the middle-range hybrid HISS; or plain r²SCAN, whose gap is too narrow. The cell has 168 sites, on r²SCAN's lattice, with one mean-value k-point and smooth cutoffs centred on 510 eV (HSE06 and HISS) and 570 eV (DD-r²SCAN and r²SCAN). Each charge's start came from a search of many sites, shapes and spins in r²SCAN and HSE06. HSE06 relaxed those starts. To find two states that a downhill path joins, one charge's structure is then given the other charge and relaxed. Each method relaxed both states at those spins, and followed each along the line through the minima, with closed shells kept unpolarised. Lower electronic states were searched for at both minima's structures, and not at the other points. The points take a looser SCF tolerance than the default, which moved a test's energy by under 0.2 meV. Where the carrier leaves its orbital on the defect, the difference of the two curves is extended as a straight line. Levels have Kumagai and Oba's correction (Phys. Rev. B 89, 195205), and count from that method's own band edges. The ions beyond the cell are added, as a second vibration that a point charge displaces, to the relaxation energies, Huang–Rhys factors, light, barriers and cross-sections. Cross-sections follow Alkauskas, Yan and Van de Walle (Phys. Rev. B 90, 075202), on each method's anharmonic curves. All take HSE06's electron–phonon coupling with the bands within 26 meV of the edge, uncorrected for the cell's charge, and a point charge's Sommerfeld factor at HSE06's harmonic mean mass. That analysis is by our own code. There is no spin–orbit coupling, dispersion term, vibrational entropy or narrowing of the gap by vibrations.", "lab_check": {"result": "This kind missed most of the marks that were set before it was compared with measurements. Only its levels passed. The figures are HSE06's, mostly for Si, Ge and GaN, and no gate oxide or silicon nitride was checked.", "levels": "Passed in HSE06 and DD-r²SCAN, and missed in the other two. 55 of 57 were found, and missed by 0.13 eV on average (10% of the gap), and by up to 0.67. DD-r²SCAN's missed by 0.13, HISS's by 0.18 and r²SCAN's by 0.28. Differences within a host missed by 0.14 eV, which is 90% of their mean size, though those over 0.2 eV had the right sign in 93% of pairs. The only three in oxides (Ga₂O₃ and ZnO) were all about 0.4 eV too shallow (34 to 71% of their depth). HSE06's gaps of GaN and AlN are 8% too narrow, and the other hybrids' 5 to 16% too wide. Oxides' gaps may be further off.", "relaxation_energies": "Missed. 20 were too large by 0.17 eV on average (53% of the measured mean), as an offset and not a factor, and the other hybrids' were larger still. In GaN about 0.07 eV of that comes from how the measured ones are defined. Changes within a host were good to 28%, and those over 0.1 eV had the right sign in 96% of pairs. Ten phonon energies were 37% too low, largely as they leave out the ions beyond the cell.", "light": "Missed. All 16 energies were too low, by 0.45 eV on average (17%; DD-r²SCAN's missed by 12% and HISS's by 11%) and by up to 1.3 in ZnO, though changes over 0.2 eV within a host all had the right sign. Ten widths in GaN were within 11% on average, but their order was unreliable.", "cross_sections": "Missed badly. 30 of 44 got a value. The 16 that release under three times their relaxation energy were off by a median factor of 10, and by up to 10⁵. The other 14 were off by a median factor of about 6,000, and by up to 10¹⁰ or more, nearly all too low, as were all 7 at attractive centres.", "barriers": "Missed. The cross-sections' own had a value for only 11, which missed by 0.02 eV on average, or as much as their size. Of the 16 classical barriers on the curves, 8 were under 0.1 eV, and the rest were 0.12 to 2.3 eV. So a high barrier or a small cross-section here doesn't show that the real capture is slow."}, "known_error": "A random sample, of 69 levels of 25 defects, was repeated in HSE06 in a cell about twice as large, at one k-point. In gaps over 2 eV the levels moved by 0.3% of the gap on average, the relaxation energies by 1.5% of their mean and the barriers by 5% of theirs. In narrower gaps those were 1.3%, 7% and 27%, the last mostly in a few cases. Cross-sections typically moved under twofold, but at worst by over 10⁵ (in Ge). By the later, fuller set of those repeats, about one in nine distances between the minima, and one in seven Huang–Rhys factors, moved by 10% or more. Searching 26 crossings in all coordinates changed their barriers by about 20% of their mean, and lowered 5 by over 0.1 eV. In a small cell, VASP's HSE06 repeated 172 sums of the two relaxation energies to 0.3% of their mean in the wider gaps, and to 0.5% in the narrower. In one more it ended in another electronic state, and was 55% higher. A barrier that rests on an extended curve is rough. Searching 47 defects again, with three times the random moves, found a state that was over 0.1 eV lower at 5 of their 154 stable charges (3%), all in oxides.", "definitions": "Q is the mass-weighted distance along the straight line from the higher charge's minimum (x = 0) to the lower's (x = 1). A charge's relaxation energy is its energy at the other's structure above its own minimum. Its phonon energy is from the cell's curvature along Q about that minimum, and its Huang–Rhys factor counts the phonons in its relaxation. A barrier on the curves is the least classical energy at which the two states meet, with the carrier at its band's edge. Tunnelling or a crossing off the line can make a real activation energy far lower, and a repulsive centre's field adds to it. Marcus's is (released − λ)²/4λ, for the mean relaxation energy λ, where the two are within twofold. A capture is inverted if it releases more than the final charge's relaxation energy. Light's energies are vertical ones, between the level and that band's edge. They're given where they lie in the gap and both charges keep the carrier on the defect, and don't show that it glows. A width is at half height, for a Gaussian. It takes one vibration along the line for all those in the cell, and so is narrower than they would give wherever soft and stiff ones both take part. A cross-section is for direct capture by many phonons alone, into one final structure, and is the coefficient over √(3kT/m), with the density-of-states mass. It leaves out capture through excited or hydrogen-like states, other vibrations, Auger capture and light, so a real one can be far larger. The carrier is taken to be in its band, though many oxides trap holes by themselves. A host's atom between the sites, with an empty site beside it, has sometimes just swung aside by about 1 Å, with its bonds whole. A small v is a vacancy.", "notes_with_values_in_HSE06_unless_they_name_another_method": ["Some of these results are doubtful; see the notes after them."], "band_gap_eV": {"HSE06": 3.02, "DD-r²SCAN": 4.08, "HISS": 4.04, "r²SCAN": 1.79}, "level_above_valence_band_eV": {"HSE06": 0.42, "DD-r²SCAN": 0.91, "HISS": 0.74, "r²SCAN": -0.19}, "distance_between_the_minima_u½Å": {"HSE06": 2.91, "DD-r²SCAN": 2.97, "HISS": 2.96, "r²SCAN": 2.71}, "longest_move_of_an_atom_Å": {"HSE06": 0.13, "DD-r²SCAN": 0.13, "HISS": 0.13, "r²SCAN": 0.12}, "part_of_each_relaxation_energy_from_ions_beyond_the_cell_eV": 0.26, "states": [{"charge": 2, "net_spin_μB": 1, "structure_in_HSE06": "One Pt lies on a 5-fold site of Ga, with 5 O at 1.85 to 2.03 Å.", "relaxation_is_a_rough_one_from_an_extended_curve_in": "r²SCAN", "relaxation_energy_eV": {"HSE06": 0.85, "DD-r²SCAN": 0.94, "HISS": 1.01, "r²SCAN": 0.61}, "phonon_energy_meV": {"HSE06": 25, "DD-r²SCAN": 26, "HISS": 28, "r²SCAN": 20}, "Huang_Rhys_factor": {"HSE06": 27.0, "DD-r²SCAN": 30.0, "HISS": 31.0, "r²SCAN": 21.0}}, {"charge": 1, "net_spin_μB": 0, "structure_in_HSE06": "One Pt lies on a 5-fold site of Ga, with 5 O at 1.94 to 2.03 Å.", "relaxation_energy_eV": {"HSE06": 1.0, "DD-r²SCAN": 1.07, "HISS": 1.13, "r²SCAN": 0.77}, "phonon_energy_meV": {"HSE06": 27, "DD-r²SCAN": 28, "HISS": 29, "r²SCAN": 24}, "Huang_Rhys_factor": {"HSE06": 31.0, "DD-r²SCAN": 33.0, "HISS": 34.0, "r²SCAN": 25.0}}], "electron_capture": {"reaction": "Pt_Ga(+2) + e⁻ → Pt_Ga(+1)", "centre": "attractive", "energy_released_eV": {"HSE06": 2.6, "DD-r²SCAN": 3.17, "HISS": 3.3, "r²SCAN": 1.98}, "Marcus's_barrier_eV": {"HSE06": 0.77, "DD-r²SCAN": 1.17, "HISS": 1.16, "r²SCAN": 0.61}, "emitted_light_eV": {"HSE06": 1.61, "DD-r²SCAN": 2.11, "HISS": 2.17, "r²SCAN": 1.22}, "its_width_at_0_K_eV": {"HSE06": 0.47, "DD-r²SCAN": 0.48, "HISS": 0.5, "r²SCAN": 0.42}, "doubts_on_the_cross_section": "The coupling along the line is very weak, as it is where symmetry forbids it, so other vibrations, or a band just past the edge, may carry the capture. With the coupling at Pt_Ga(+2) instead, HSE06 gives 1.1e-23 cm². An attractive centre often captures much faster through its hydrogen-like states.", "direct_multiphonon_cross_section_at_300_K_cm²": {"HSE06": 1.5e-22, "DD-r²SCAN": "under 1e-24", "HISS": "under 1e-24", "r²SCAN": 1.8e-20}, "in_HSE06": {"coupling_eV_per_u½Å": 0.0017, "coupling_taken_at": "Pt_Ga(+1)", "Sommerfeld_factor_at_300_K": 14.0, "coefficient_at_300_K_cm³_per_s": 3.5e-15, "cross_section_cm²": {"150 K": 5.3e-24, "450 K": 2.5e-21}, "its_activation_energy_near_300_K_eV": 0.17}}, "hole_capture": {"reaction": "Pt_Ga(+1) + h⁺ → Pt_Ga(+2)", "centre": "repulsive", "energy_released_eV": {"HSE06": 0.42, "DD-r²SCAN": 0.91, "HISS": 0.74, "r²SCAN": -0.19}, "barrier_on_the_curves_eV": {"HSE06": 0.06, "DD-r²SCAN": 0.0, "HISS": 0.02}, "Marcus's_barrier_eV": {"HSE06": 0.07, "DD-r²SCAN": 0.0, "HISS": 0.03, "r²SCAN": 0.28}, "absorbed_light_that_frees_the_carrier_eV": {"HSE06": 1.41, "DD-r²SCAN": 1.98, "HISS": 1.87, "r²SCAN": 0.57}, "direct_multiphonon_cross_section_at_300_K_cm²": {"HSE06": 1.2e-19, "DD-r²SCAN": 1.6e-18, "HISS": 6.3e-19, "r²SCAN": 8.8e-24}, "its_range_among_the_hybrids_in_decades": 1.1, "in_HSE06": {"coupling_eV_per_u½Å": 0.009, "coupling_taken_at": "Pt_Ga(+2)", "Sommerfeld_factor_at_300_K": 0.00055, "coefficient_at_300_K_cm³_per_s": 9.9e-13, "cross_section_cm²": {"150 K": 5.7e-21, "450 K": 5.1e-19}, "its_activation_energy_near_300_K_eV": 0.1}}, "agreement_between_methods": {"the_level_lies": {"in the gap's lower half": "HSE06, DD-r²SCAN and HISS", "outside the gap": "r²SCAN"}, "the_lower_barrier_on_the_curves_is": {"the hole's": "HSE06, DD-r²SCAN, HISS and r²SCAN"}, "the_electron's_capture_is": {"inverted": "HSE06, DD-r²SCAN, HISS and r²SCAN"}, "the_hole's_capture_is": {"not inverted": "HSE06, DD-r²SCAN, HISS and r²SCAN"}, "range_of_λ_among_the_hybrids_as_percent_of_its_mean": 15}, "atoms_in_HSE06": {"orbital_that_takes_the_carrier": "By Löwdin's projections at x = 0.5 and one k-point, which can make like atoms differ, it has 40% on Pt1 (mostly d), 16% on O1 (mostly p), 13% on O3 (mostly p) and 12% on O2 (mostly p), and 2% on the half of the atoms that is furthest from the defect.", "bonds_and_near_distances_that_change_most_Å_from_+2_to_+1": ["Ga1–O1 2.405 → 2.214", "Ga3–O7 2.173 → 2.270", "Ga2–O6 2.171 → 2.267", "O1–Pt1 1.848 → 1.936", "Ga3–O3 1.929 → 1.846", "O2–Ga2 1.930 → 1.849"], "columns": "atom | place at x = 0, in Å from the defect's middle | move to x = 1, in Å | moments at x = 0 and 1, in μB | Bader charges likewise", "nearest_atoms": ["Pt1 | 0.00 0.00 0.00 | -0.09 -0.06 -0.02 | 0.45 0.00 | 1.78 1.56", "O1 | 1.58 0.96 -0.13 | -0.02 -0.01 -0.11 | 0.18 0.00 | -0.92 -1.01", "O2 | 0.21 -1.89 -0.11 | 0.07 -0.10 -0.04 | 0.12 0.00 | -1.08 -1.17", "O3 | -1.52 1.15 -0.13 | -0.04 0.11 -0.03 | 0.12 0.00 | -1.07 -1.17", "O4 | 0.01 0.01 1.96 | -0.04 -0.02 0.00 | 0.01 0.00 | -1.13 -1.17", "O5 | 0.09 0.05 -2.02 | -0.07 -0.04 -0.02 | 0.00 0.00 | -1.17 -1.18", "Ga1 | 1.71 1.00 -2.53 | -0.04 -0.02 0.08 | 0.00 0.00 | 1.97 1.98", "Ga2 | 1.85 -2.88 0.09 | 0.01 -0.01 0.02 | 0.01 0.00 | 2.00 1.99", "Ga3 | -1.57 3.07 0.08 | 0.00 0.02 0.02 | 0.01 0.00 | 2.00 1.99", "O6 | 1.77 -2.79 -2.07 | 0.04 -0.03 -0.08 | 0.01 0.00 | -1.32 -1.33", "O7 | -1.54 2.95 -2.08 | 0.00 0.05 -0.08 | 0.01 0.00 | -1.32 -1.33"]}, "curves_in_HSE06": {"columns": "x | Q in u½Å | the cell's energy in eV above its own minimum, of Pt_Ga(+2) | of Pt_Ga(+1). Brackets mark a point that the curve leaves out, as one charge's electrons are changing their state there or before it, and a dash one that wasn't obtained.", "points": ["-1.97 | -5.72 | 2.416 | (5.571)", "-1.45 | -4.20 | 1.401 | (4.149)", "-0.96 | -2.78 | 0.605 | 2.750", "-0.47 | -1.38 | 0.146 | 1.585", "0.00 | 0.00 | 0.000 | 0.736", "0.25 | 0.73 | 0.039 | 0.415", "0.50 | 1.45 | 0.155 | 0.185", "0.75 | 2.18 | 0.340 | 0.046", "1.00 | 2.91 | 0.585 | 0.000", "1.44 | 4.17 | (0.942) | 0.141", "1.90 | 5.52 | – | 0.601", "2.37 | 6.90 | – | 1.401", "2.87 | 8.33 | – | 2.603"]}, "host_crystal": {"primitive_cell_Å": ["6.6346 0.0248 0.0275", "-1.6479 2.8543 0.0000", "1.6985 0.9806 8.6074"], "supercell_matrix": [[-2, -3, 1], [0, 3, -1], [-1, -3, -1]], "nearest_image_Å": 13.2, "means_over_directions_in_r²SCAN": {"optical_permittivity": 4.05, "static_permittivity": 11.9, "mean_longitudinal_optical_phonon_meV": 70}, "masses_of_one_band_and_valley_in_HSE06": {"electron": {"density_of_states": 0.25, "harmonic_mean": 0.25}, "hole": {"density_of_states": 2.1, "harmonic_mean": 1.7}}}, "notes_on_the_results": {"notes_with_values_in_HSE06_unless_they_name_another_method": ["In r²SCAN the level lies outside the gap, so one of the two charges would give up its carrier to a band."]}, "run_times": ["HSE06 relaxation and search for lower electronic states in our DFT code, 3 runs (168 atoms): 30 s each on one H200.", "HSE06 in our DFT code: both charges' relaxations, the points of both curves, and the searches for lower electronic states (168 atoms): 315 s on one H200.", "HSE06 relaxation of the perfect supercell, and band edges in the primitive cell, in our DFT code (168 atoms): 20 s on one H200.", "HSE06 electron–phonon couplings with the band edges in our DFT code (168 atoms): 151 s on one H200.", "DD-r²SCAN in our DFT code: both charges' relaxations, the points of both curves, and the searches for lower electronic states (168 atoms): 516 s on one H200.", "DD-r²SCAN relaxation of the perfect supercell, and band edges in the primitive cell, in our DFT code (168 atoms): 20 s on one H200.", "HISS in our DFT code: both charges' relaxations, the points of both curves, and the searches for lower electronic states (168 atoms): 467 s on one H200.", "HISS relaxation of the perfect supercell, and band edges in the primitive cell, in our DFT code (168 atoms): 41 s on one H200.", "r²SCAN in our DFT code: both charges' relaxations, the points of both curves, and the searches for lower electronic states (168 atoms): 1,854 s on 32 vCPUs (Intel Xeon).", "r²SCAN relaxation of the perfect supercell, and band edges in the primitive cell, in our DFT code (168 atoms): 36 s on 32 vCPUs (AMD EPYC)."]}